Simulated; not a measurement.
{"formula": "Y2NiRh", "space_group": "Fm-3m", "property": "relaxed structure and formation energy", "method": {"name": "r²SCAN", "program": "dft", "known_error": "On alloys and other crystals with few anions or none in our tests, it missed measured formation enthalpies by 0.05 eV per atom and volumes by 1.5% on average. Its competing phases and elements may have used any of our builds. Put on one zero, their energies agreed within 0.13 meV per atom in nine of ten, but about one magnetic run in fifty ended in another state."}, "notes": ["A learned potential took the relaxation's first steps, and DFT finished it. No distortion of lower symmetry was looked for, except any that an order of spins or orbitals brings, so the crystal may be unstable against one.", "The hull is built from a list of measured and predicted phases of these elements, in the same method. Most of those were relaxed by a learned potential and then loosely by DFT, which in a few left the potential's cell as it was.", "In our tests the cohesive energies of 22 transition metals missed by 0.4 eV per atom on average, and a compound carries its elements' errors in proportion.", "The states at the Fermi level are averaged over about 0.1 eV.", "The formation energy is relative to hcp Y (ferromagnetic in r²SCAN, unlike the real metal; the moments lower that metal by about 40 meV per Y atom), ferromagnetic fcc Ni and fcc Rh."], "caution": "Some of these results are doubtful; see the notes after them.", "values": {"formation_energy_eV_per_atom": -0.588, "energy_above_hull_meV_per_atom": 36, "cohesive_energy_eV_per_atom": 5.17, "band_gap_eV": 0.0, "states_at_fermi_level_per_eV_per_atom": 0.53, "unenhanced_sommerfeld_coefficient_mJ_per_K2_per_mol_of_atoms": 1.25, "density_g_per_cm3": 7.19, "volume_Å3_per_atom": 19.6, "magnetic_order": "none", "dimensions_of_bonding": 3, "is_polar": false, "nearest_neighbours_Å": {"Y–Ni": 2.94, "Y–Rh": 2.94}, "neighbours": {"Y": "4 Rh at 2.94 Å, 4 Ni at 2.94 Å and 6 Y at 3.40 Å", "Ni": "8 Y at 2.94 Å and 6 Rh at 3.40 Å", "Rh": "8 Y at 2.94 Å and 6 Ni at 3.40 Å"}, "lowest_mixture_of_other_formulas": [{"formula": "YRh", "space_group": "Pm-3m", "share_of_atoms": 0.5, "formation_energy_eV_per_atom": -0.874, "structure_is_from": "the Materials Project"}, {"formula": "YNi", "space_group": "Pnma", "share_of_atoms": 0.5, "formation_energy_eV_per_atom": -0.374, "structure_is_from": "the Materials Project"}], "energy_above_that_mixture_meV_per_atom": 36}, "structure": {"cell": {"a": 6.795}, "sites": [["Y", "8c", 0.25, 0.25, 0.25], ["Ni", "4a", 0, 0, 0], ["Rh", "4b", 0.5, 0.5, 0.5]], "relaxed_in": "r²SCAN", "before_relaxation": {"source": "a calculated one from the Alexandria database", "space_group": "Fm-3m", "cell": {"a": 6.847}, "sites": [["Y", "8c", 0.25, 0.25, 0.25], ["Ni", "4a", 0, 0, 0], ["Rh", "4b", 0.5, 0.5, 0.5]]}}, "notes_on_the_results": {"notes": ["Another structure of this formula, one from Alexandria in space group P2_1/m, lies 26 meV per atom below the crystal. That structure has a formation energy of −0.614 eV per atom and 20.7 Å³ per atom, and is listed with 8 atoms in its primitive cell. On its own mesh of k-points, that structure's gap is zero in r²SCAN.", "The relaxed crystal is itself among the listed phases, one built by analogy with a form of Pm₂NiRh.", "Weak moments appear on a coarse mesh of k-points, but not on the finest."]}, "run_times": {"relaxation_and_ground_state": ["The learned potential PET-OMat, first guess at the structure, which DFT may not use (4 atoms): 8 s on 4 vCPUs (AMD EPYC).", "r²SCAN single point, 8 runs: from 5 s (4 atoms, 432 k-points, light settings) to 21 s (8 atoms, 256 k-points, spin-polarised, light settings) on 4 vCPUs (Intel Xeon), summing to 78 s.", "r²SCAN relaxation (4 atoms, 8×8×8 k-mesh, spin-polarised, 4 steps): 11 s on 4 vCPUs (Intel Xeon).", "r²SCAN relaxation, 2 runs (4 atoms, 14×14×14 k-mesh, spin-polarised, 4 steps): 7 to 14 s each on 16 vCPUs (Intel Xeon).", "r²SCAN single point with band energies (4 atoms, 8×8×8 k-mesh, bands at 108 k-points): 10 s on 4 vCPUs (Intel Xeon).", "Together these used 13 vCPU-minutes."]}}